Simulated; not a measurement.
{"case": "Ge in place of Si at the interface of NiSi₂(111) on Si(111), type A", "method": "The results below are calculated by density functional theory, and not measured. Each follows the name of its functional. The learned potential PET-MAD relaxed 191 starting structures. From its lowest, r²SCAN in our DFT code (PAW, 500 eV, Gaussian smearing of 0.1 eV) relaxed 9 to 0.02 eV/Å on a shifted 3×3 k-mesh, and gave the listed sites' values on 6×6. The slab has a dipole correction. Its two ends are held, at the distance that PET-MAD's relaxation or else the clean cell gave, unless r²SCAN's stress across it was over 0.3 GPa and so reset that. HSE06, also in our DFT code, ran on the whole cell at r²SCAN's structures. Its value is its difference from r²SCAN on 4×4, added to r²SCAN's. Taking that on 3×3 instead moves the energies and shifts that are given by up to 0.01 eV. For 4 of HSE06's sites our DFT code warned that a state with a gap or unpaired electrons might lie lower, which wasn't pursued. Band edges are the bulk crystal's in the same functional, placed in the cell by the potential at its atoms. For the lower density, only each region's lowest site, and any undistorted rival of a distorted one, were relaxed again by r²SCAN in a wider cell, with spin where they had it and values on 3×3. The meshes leave a change of under about 0.03 eV between the densities unresolved. A site has spin only where a moment is given. Nothing has spin–orbit coupling.", "check_against_measurements": "This method failed its check against measurements: r²SCAN missed 14 segregation and partition energies at silicides and germanides by 0.46 eV (root mean square), against 0.28 eV for guessing zero, though nearly all of those rest on one study each and about half weren't at equilibrium. Its shifts at the lowest site missed 22 measured changes in the effective barrier, mostly at unknown densities of dopant, by 0.26 eV, against 0.29 eV for guessing no change, and had the right sign for only 11 of the 15 that were 0.1 eV or more. No measurement tested the segregation energy from the semiconductor's interior, which site is lowest, the barriers themselves, or any value in HSE06 or at the lower density.", "numerical_checks": "In 24 cases at contacts, r²SCAN single points in VASP came within 0.08 eV of our DFT code's for one segregation energy each and any shift, and a finer k-mesh moved those by up to 0.04 eV. A longer search found no lower site for that energy but for a form of Se in Si that only a dense sheet can take. A slab thinner by a fifth moved four dopants' energies at one contact by up to 0.07 eV from the semiconductor's interior and 0.13 eV from the metal's.", "limits": "This is one ordered interface at 0 K, with one dopant atom in each cell. It has no steps, dislocations, vacancies, clusters or second phases, which can dominate a real sample, and nothing tests whether so much of the dopant would dissolve.", "interface": "Calculated figures here are r²SCAN's, unless another method is named. NiSi₂ (fluorite type, space group Fm-3m, with a = 5.39 Å before straining) is laid with its (111) face on Si(111), and its [1 0 −1] direction along the semiconductor's [1 0 −1]. The semiconductor has r²SCAN's own lattice, and the contact is strained to fit it, by +1.1% both along that direction and across it. That leaves it under a mean tension of 2.3 GPa, which a relaxed film lacks. That stress lowers a dopant's energy inside the contact by about 0.07 eV for each 5 Å³ that it adds, and does the opposite for one that shrinks the crystal. The Si ends in a plane of 4 Si. The next plane has 4 Si, and the one over it 4 Ni. The bonds from the semiconductor to the contact, up to 1.2 times the sum of the covalent radii, are 4 Si–Si of 2.34 Å. In type A the two crystals have the same orientation. Each Ni atom at the interface has seven Si neighbours. The slab has 29 Å of the semiconductor under 14 Å of the contact. The contact's far face is held on the strained crystal's sites, and is bare. Hydrogen closes every bond of the semiconductor's far face. The learned potential PET-MAD searched over where each crystal ends and how the two lie, with single atoms of Ni and Si added or removed, and r²SCAN relaxed 3 of its lowest structures. The lowest of those was taken. Short anneals with that potential then found no lower arrangement of the same atoms. The search may have missed a lower structure, and kept only abrupt ones, so any mixing or further reaction of the two crystals is left out. The structure wasn't compared with a measured one.", "definitions": "The segregation energy is that of the cell with Ge on the lowest site found at the interface, less that with it on the lowest found in one side's interior, both in place of Si. It is negative where the dopant prefers the interface, which reaches from about 4.5 Å under the boundary to 3.4 Å over it. The boundary is the height at which Si, below, meets NiSi₂. The energies in sites count from that lowest site at the interface. Every cell is neutral and has one dopant, so in an interior too the dopants form a sheet. Its carriers can pass to the other side, 1 to 2 nm away, so that reference isn't a bulk crystal's at a set Fermi level. The shift is the doped cell's barrier for electrons less the clean cell's, from the electrostatic potential at the deep atoms of each side, so that it includes any band bending in the first 1 to 2 nm. The barrier for holes changes by as much the other way. A barrier lies between the Fermi level and a band edge of bulk Si, and is negative where the Fermi level is in that band. Ge was also tried in place of Ni or as an interstitial, with DFT only where the potential put that near the lowest. Sites that replace different atoms are compared at the chemical potentials that the crystals Si and NiSi₂ set.", "dopant_density_in_1e14_per_cm2": 1.95, "segregation_energy_eV": {"from the interior of Si": {"r2SCAN": -0.01, "HSE06": -0.01}, "from the interior of NiSi₂": {"r2SCAN": -0.48, "HSE06": -0.39}}, "electron_barrier_shift_eV": {"r2SCAN": -0.01, "HSE06": -0.01}, "lowest_site_at_the_interface": {"relaxed_in": "r2SCAN", "place": "the second atomic layer of Si", "sort": "in place of Si", "height_over_the_boundary_A": -2.0, "neighbours": "4 Si at 2.38 to 2.40 Å", "replaces_atom": 71}, "partition_energy_eV": {"inside NiSi₂ less inside Si": {"r2SCAN": 0.47, "HSE06": 0.38}}, "barriers_eV": {"r2SCAN": {"clean": {"for electrons": 0.53, "for holes": 0.25}, "doped": {"for electrons": 0.52, "for holes": 0.26}}, "HSE06": {"clean": {"for electrons": 0.71, "for holes": 0.44}, "doped": {"for electrons": 0.7, "for holes": 0.45}}}, "at_a_lower_density_in_r2SCAN": {"dopant_density_in_1e14_per_cm2": 0.49, "segregation_energy_eV": {"from the interior of Si": -0.01, "from the interior of NiSi₂": -0.47}, "electron_barrier_shift_eV": 0.0, "neighbours_at_the_interface": "4 Si at 2.39 to 2.40 Å"}, "sites": [{"relaxed_in": "r2SCAN", "place": "the interior of Si", "sort": "in place of Si", "height_over_the_boundary_A": -14.5, "neighbours": "4 Si at 2.39 Å", "replaces_atom": 36, "counts_as_the_interface": false, "energy_eV": {"r2SCAN": 0.01, "HSE06": 0.01}}, {"relaxed_in": "r2SCAN", "place": "the sixth atomic layer of Si", "sort": "in place of Si", "height_over_the_boundary_A": -8.2, "neighbours": "4 Si at 2.38 to 2.39 Å", "replaces_atom": 40, "counts_as_the_interface": false, "energy_eV": {"r2SCAN": 0.01}}, {"relaxed_in": "r2SCAN", "place": "the third atomic layer of Si", "sort": "in place of Si", "height_over_the_boundary_A": -4.3, "neighbours": "4 Si at 2.39 to 2.40 Å", "replaces_atom": 70, "counts_as_the_interface": true, "energy_eV": {"r2SCAN": 0.01, "HSE06": 0.01}, "electron_barrier_shift_eV": {"r2SCAN": -0.01, "HSE06": -0.01}}, {"relaxed_in": "r2SCAN", "place": "the second atomic layer of Si", "sort": "in place of Si", "height_over_the_boundary_A": -2.0, "neighbours": "4 Si at 2.38 to 2.40 Å", "replaces_atom": 71, "counts_as_the_interface": true, "energy_eV": {"r2SCAN": 0.0, "HSE06": 0.0}, "electron_barrier_shift_eV": {"r2SCAN": -0.01, "HSE06": -0.01}}, {"relaxed_in": "r2SCAN", "place": "the first atomic layer of Si", "sort": "in place of Si", "height_over_the_boundary_A": -1.2, "neighbours": "4 Si at 2.38 to 2.39 Å", "replaces_atom": 72, "counts_as_the_interface": true, "energy_eV": {"r2SCAN": 0.02}, "electron_barrier_shift_eV": {"r2SCAN": -0.02}}, {"relaxed_in": "r2SCAN", "place": "the first atomic layer of NiSi₂", "sort": "in place of Si", "height_over_the_boundary_A": 1.1, "neighbours": "4 Si at 2.38 to 2.68 Å and 3 Ni at 2.43 Å", "replaces_atom": 73, "counts_as_the_interface": true, "energy_eV": {"r2SCAN": 0.23}, "electron_barrier_shift_eV": {"r2SCAN": -0.06}}, {"relaxed_in": "r2SCAN", "place": "the interior of NiSi₂", "sort": "in place of Si", "height_over_the_boundary_A": 7.3, "neighbours": "4 Ni at 2.37 to 2.40 Å", "replaces_atom": 92, "counts_as_the_interface": false, "energy_eV": {"r2SCAN": 0.48, "HSE06": 0.39}}, {"relaxed_in": "r2SCAN", "place": "the interior of NiSi₂", "sort": "in place of Si", "height_over_the_boundary_A": 8.8, "neighbours": "4 Ni at 2.37 to 2.40 Å", "replaces_atom": 115, "counts_as_the_interface": false, "energy_eV": {"r2SCAN": 0.48}}], "change_in_an_electrons_potential_energy": {"about": "In r²SCAN, with the dopant on that lowest site: the median over the other atoms in slices of 4 Å, against the deep atoms of Si.", "height_over_the_boundary_A": [-30, -27, -22, -17, -14, -10, -6, -2, 2, 6, 10, 14], "eV": [0.0, 0.0, 0.0, 0.0, 0.0, 0.0, 0.0, -0.01, 0.0, 0.0, 0.0, 0.0]}, "structures": {"about": "Cartesian positions in Å, both relaxed in r²SCAN. The doped one has the lowest site at the interface, and began from PET-MAD's relaxed structure. Atoms count from 1.", "cell": [[7.6993, 0.0, 0.0], [-3.8496, 6.6678, 0.0], [0.0, 0.0, 59.6805]], "boundary_z": 38.21, "held_atoms": [1, 2, 8, 9, 15, 16, 22, 23, 29, 30, 31, 32, 117, 119, 120, 125, 127, 128, 133, 135, 136, 141, 143, 144], "clean": ["Si -1.917 3.330 7.995", "Si 0.008 4.442 8.755", "Si 0.009 4.441 11.109", "Si 1.934 5.553 11.896", "Si 1.935 5.552 14.252", "Si -3.840 6.664 15.038", "Si -3.839 6.663 17.395", "Si -3.842 6.665 7.995", "Si 1.932 1.108 8.755", "Si 1.934 1.107 11.109", "Si 3.859 2.219 11.896", "Si 3.860 2.219 14.252", "Si -1.915 3.330 15.038", "Si -1.914 3.330 17.395", "Si 1.932 3.331 7.995", "Si 3.857 4.442 8.754", "Si 3.859 4.441 11.109", "Si -1.916 5.553 11.896", "Si -1.915 5.552 14.252", "Si 0.010 6.664 15.038", "Si 0.011 6.664 17.395", "Si 0.008 6.664 7.995", "Si 5.782 1.108 8.755", "Si 5.784 1.107 11.109", "Si 0.009 2.219 11.896", "Si 0.010 2.218 14.252", "Si 1.935 3.330 15.038", "Si 1.936 3.330 17.395", "H -1.917 3.330 6.500", "H -3.842 6.665 6.500", "H 1.932 3.330 6.500", "H 0.008 6.664 6.500", "Si 1.935 1.107 18.181", "Si 1.936 1.107 20.538", "Si 3.861 2.218 21.324", "Si 3.862 2.218 23.681", "Si -1.913 3.329 24.467", "Si -1.912 3.329 26.825", "Si 0.013 4.441 27.611", "Si 0.014 4.440 29.968", "Si 1.938 5.552 30.753", "Si 0.011 4.441 18.181", "Si 0.012 4.441 20.538", "Si 1.936 5.552 21.324", "Si 1.937 5.552 23.681", "Si -3.837 6.663 24.467", "Si -3.837 6.663 26.825", "Si 1.937 1.107 27.610", "Si 1.939 1.106 29.968", "Si 3.863 2.218 30.753", "Si 5.785 1.107 18.181", "Si 5.786 1.107 20.538", "Si 0.011 2.218 21.324", "Si 0.012 2.218 23.681", "Si 1.937 3.329 24.467", "Si 1.938 3.329 26.825", "Si 3.862 4.441 27.610", "Si 3.863 4.440 29.968", "Si -1.912 5.552 30.753", "Si 3.860 4.441 18.181", "Si 3.861 4.441 20.538", "Si -1.914 5.552 21.324", "Si -1.912 5.552 23.681", "Si 0.012 6.663 24.467", "Si 0.013 6.663 26.825", "Si 5.787 1.107 27.610", "Si 5.788 1.106 29.968", "Si 0.013 2.218 30.753", "Si 1.939 5.551 33.111", "Si -3.836 6.663 33.896", "Si -3.832 6.661 36.256", "Si 1.942 1.105 37.035", "Si 1.973 1.087 39.379", "Si 3.864 2.217 33.111", "Si -1.912 3.329 33.896", "Si -1.907 3.327 36.256", "Si 0.017 4.439 37.035", "Si 0.048 4.421 39.379", "Si -1.911 5.551 33.111", "Si 0.013 6.663 33.896", "Si 0.018 6.661 36.256", "Si 5.791 1.105 37.035", "Si 5.822 1.087 39.379", "Si 0.014 2.218 33.111", "Si 1.938 3.329 33.896", "Si 1.943 3.327 36.256", "Si 3.866 4.439 37.035", "Ni -1.877 5.532 40.201", "Si -1.860 5.523 42.435", "Si 1.974 3.309 40.756", "Ni -3.786 6.634 43.185", "Si -3.802 6.644 45.497", "Si 0.060 4.414 43.909", "Ni 0.047 2.198 40.202", "Si 0.064 2.189 42.435", "Si 0.049 6.643 40.756", "Ni -1.861 3.300 43.185", "Si -1.877 3.310 45.497", "Si 1.985 1.080 43.909", "Ni 1.972 5.532 40.202", "Si 1.989 5.523 42.435", "Si -1.876 3.309 40.756", "Ni 0.064 6.634 43.185", "Si 0.048 6.644 45.497", "Si 3.910 4.414 43.909", "Ni 3.897 2.198 40.201", "Si 3.914 2.189 42.435", "Si -3.801 6.642 40.756", "Ni 1.989 3.301 43.185", "Si 1.973 3.310 45.497", "Si 5.835 1.080 43.909", "Si 3.898 4.421 39.379", "Ni 5.818 1.090 46.246", "Si 5.796 1.103 48.575", "Si -1.885 5.537 47.013", "Ni 3.867 2.217 49.332", "Si 3.862 2.220 51.662", "Si -3.835 6.663 50.129", "Ni 1.937 3.331 52.422", "Si 5.787 1.108 53.181", "Ni 3.893 4.424 46.246", "Si 3.871 4.437 48.575", "Si 0.040 2.203 47.013", "Ni 1.942 5.551 49.332", "Si 1.937 5.554 51.662", "Si -1.910 3.330 50.129", "Ni 0.012 6.665 52.422", "Si 3.862 4.442 53.181", "Ni 1.968 1.090 46.246", "Si 1.947 1.103 48.575", "Si 1.964 5.537 47.013", "Ni 0.017 2.217 49.332", "Si 0.013 2.220 51.662", "Si 0.015 6.663 50.129", "Ni -1.912 3.331 52.422", "Si 1.937 1.108 53.181", "Ni 0.044 4.424 46.246", "Si 0.022 4.437 48.575", "Si 3.889 2.203 47.013", "Ni -1.908 5.551 49.332", "Si -1.912 5.554 51.662", "Si 1.940 3.330 50.129", "Ni -3.837 6.665 52.422", "Si 0.012 4.442 53.181"], "doped": ["Si -1.917 3.330 7.965", "Si 0.008 4.442 8.725", "Si 0.009 4.441 11.080", "Si 1.933 5.553 11.867", "Si 1.934 5.552 14.224", "Si -3.841 6.664 15.010", "Si -3.840 6.663 17.368", "Si -3.842 6.665 7.965", "Si 1.932 1.108 8.725", "Si 1.933 1.107 11.080", "Si 3.858 2.219 11.867", "Si 3.859 2.218 14.224", "Si -1.916 3.330 15.011", "Si -1.915 3.329 17.368", "Si 1.932 3.331 7.965", "Si 3.857 4.442 8.724", "Si 3.858 4.441 11.079", "Si -1.916 5.552 11.867", "Si -1.916 5.552 14.224", "Si 0.009 6.664 15.011", "Si 0.009 6.663 17.368", "Si 0.008 6.664 7.965", "Si 5.782 1.108 8.725", "Si 5.783 1.107 11.080", "Si 0.008 2.219 11.867", "Si 0.009 2.218 14.224", "Si 1.934 3.330 15.011", "Si 1.934 3.329 17.368", "H -1.917 3.330 6.470", "H -3.842 6.665 6.470", "H 1.932 3.330 6.470", "H 0.008 6.664 6.470", "Si 1.934 1.107 18.155", "Si 1.935 1.107 20.512", "Si 3.859 2.218 21.298", "Si 3.860 2.218 23.655", "Si -1.915 3.329 24.443", "Si -1.915 3.329 26.800", "Si 0.011 4.441 27.582", "Si 0.012 4.441 29.937", "Si 1.933 5.550 30.729", "Si 0.009 4.441 18.155", "Si 0.010 4.440 20.513", "Si 1.935 5.552 21.299", "Si 1.935 5.552 23.657", "Si -3.840 6.663 24.444", "Si -3.839 6.663 26.802", "Si 1.936 1.107 27.588", "Si 1.937 1.106 29.947", "Si 3.861 2.218 30.734", "Si 5.784 1.107 18.154", "Si 5.785 1.106 20.512", "Si 0.010 2.218 21.299", "Si 0.010 2.218 23.657", "Si 1.935 3.329 24.442", "Si 1.936 3.328 26.800", "Si 3.860 4.440 27.588", "Si 3.861 4.440 29.947", "Si -1.910 5.550 30.729", "Si 3.859 4.441 18.154", "Si 3.860 4.441 20.512", "Si -1.915 5.552 21.299", "Si -1.915 5.552 23.657", "Si 0.010 6.664 24.442", "Si 0.011 6.664 26.799", "Si 5.784 1.107 27.588", "Si 5.786 1.107 29.947", "Si 0.011 2.222 30.728", "Si 1.933 5.548 33.087", "Si -3.837 6.663 33.844", "Ge -3.834 6.660 36.241", "Si 1.961 1.117 37.036", "Si 1.973 1.087 39.378", "Si 3.862 2.217 33.093", "Si -1.913 3.328 33.881", "Si -1.909 3.328 36.245", "Si 0.015 4.438 37.028", "Si 0.047 4.421 39.373", "Si -1.908 5.548 33.087", "Si 0.012 6.663 33.881", "Si 0.016 6.660 36.245", "Si 5.768 1.116 37.037", "Si 5.819 1.088 39.377", "Si 0.013 2.222 33.086", "Si 1.938 3.328 33.881", "Si 1.941 3.327 36.245", "Si 3.865 4.414 37.036", "Ni -1.879 5.532 40.197", "Si -1.860 5.522 42.431", "Si 1.972 3.309 40.753", "Ni -3.785 6.634 43.181", "Si -3.802 6.644 45.494", "Si 0.061 4.413 43.907", "Ni 0.046 2.198 40.197", "Si 0.065 2.188 42.431", "Si 0.047 6.642 40.754", "Ni -1.860 3.300 43.182", "Si -1.877 3.310 45.494", "Si 1.986 1.079 43.907", "Ni 1.970 5.532 40.197", "Si 1.990 5.522 42.431", "Si -1.876 3.309 40.753", "Ni 0.065 6.633 43.182", "Si 0.048 6.643 45.494", "Si 3.911 4.414 43.906", "Ni 3.896 2.199 40.201", "Si 3.915 2.188 42.434", "Si -3.802 6.642 40.752", "Ni 1.989 3.300 43.181", "Si 1.973 3.310 45.494", "Si 5.836 1.080 43.907", "Si 3.896 4.419 39.377", "Ni 5.818 1.090 46.243", "Si 5.796 1.103 48.573", "Si -1.884 5.537 47.012", "Ni 3.867 2.217 49.331", "Si 3.862 2.220 51.662", "Si -3.835 6.663 50.129", "Ni 1.937 3.331 52.422", "Si 5.787 1.108 53.181", "Ni 3.893 4.423 46.243", "Si 3.871 4.437 48.573", "Si 0.040 2.203 47.012", "Ni 1.942 5.551 49.331", "Si 1.937 5.554 51.662", "Si -1.910 3.329 50.129", "Ni 0.012 6.665 52.422", "Si 3.862 4.442 53.181", "Ni 1.969 1.089 46.243", "Si 1.947 1.103 48.573", "Si 1.965 5.537 47.012", "Ni 0.017 2.217 49.331", "Si 0.013 2.220 51.662", "Si 0.015 6.663 50.129", "Ni -1.912 3.331 52.422", "Si 1.937 1.108 53.181", "Ni 0.044 4.423 46.243", "Si 0.022 4.437 48.573", "Si 3.890 2.203 47.012", "Ni -1.908 5.551 49.331", "Si -1.912 5.554 51.662", "Si 1.940 3.329 50.129", "Ni -3.837 6.665 52.422", "Si 0.012 4.442 53.181"]}, "run_times": ["r²SCAN relaxation in our DFT code, 10 runs (144 atoms): 122 to 244 s each on 16 vCPUs (AMD EPYC).", "search of the dopant's sites with the learned potential PET-MAD (144 atoms): 585 s on 16 vCPUs (AMD EPYC).", "r²SCAN single point in our DFT code, 22 runs (144 atoms): 96 to 432 s each on 16 vCPUs (AMD EPYC, Intel Xeon).", "HSE06 single point in our DFT code, 10 runs (144 atoms): 198 to 426 s each on 32 vCPUs (AMD EPYC).", "r²SCAN relaxation in our DFT code, 4 runs (576 atoms): 500 to 1,163 s each on 60 vCPUs (AMD EPYC, Intel Xeon).", "r²SCAN single point in our DFT code, 4 runs (576 atoms): 689 to 1,728 s each on 60 vCPUs (AMD EPYC, Intel Xeon).", "r²SCAN band edges of a bulk crystal in our DFT code, 2 runs (2 atoms): 5 s each on 16 vCPUs (AMD EPYC).", "HSE06 band edges of a bulk crystal in our DFT code (2 atoms): 7 s on 16 vCPUs (AMD EPYC)."]}